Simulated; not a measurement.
{"material": "amorphous Si₆₈Al₁₉Zr₁₃ oxide", "family": "optical oxide films and glasses", "design": {"base": "Si", "second": "Al", "second_percent": 19, "third": "Zr", "third_percent": 13, "fourth": null, "fourth_percent": 0}, "nominal_atomic_percent": {"Al": 6.54, "O": 65.58, "Si": 23.41, "Zr": 4.48}, "method": "One cell of this glass, which learned potentials quenched from the melt and DFT then relaxed. One cell's values scatter about the glass's. Springs kept the hot anions from pairing. So fast a quench leaves more disorder than a real glass has, and the composition may really crystallise or unmix. VASP then calculated the cells in r²SCAN+rVV10 at one k-point, without spin. A cell counts as relaxed if no force is over 0.15 eV/Å. A learned potential proposes how the ions follow a strain or a field, and directions in which it slides are pinned. That can leave one cell's modulus a fifth too high. The moduli are Voigt's averages, an upper bound. Neighbours are counted within 1.32 times the cation's usual distance to its three nearest anions, and their means are over the cations. The mean bond length averages each kind of bond's median. The formation energy is from the elements' crystals and molecules, whose runs had their own cutoff and k-meshes, with no correction. The electrons' responses are plain r²SCAN's. The spectrum is of independent electrons on a finer mesh, with the empty bands raised by HSE06's shift. Tauc's line is fitted where α is 30,000 to 200,000 per cm, and no gap is given where it ends well below the cells' lowest transitions. The index is at 633 nm, from ε∞ in a finite field, with that spectrum's dispersion.", "check_against_measurements": {"summary": "Against measurements on dense films and bulk glasses of oxides and oxynitrides, this method's mean error, and its root-mean-square error in a change, were: density 1% low and 5% (45 cases); Young's modulus 18% low and 21% (29 cases); index 1% high and 3% (34 cases); dielectric constant κ 3% low and 37% (76 cases); Tauc gap 13% low and 23% (31 cases, and 1 with no value). Over amorphous materials of all sorts, they were 1% high and 2% for 50 bond lengths, and 1% high and 13% for 53 coordination numbers. No formation energy or thermal conductivity was compared.", "properties": {"density": {"bar": "met", "least_change_taken_as_resolved": "12%"}, "Young's modulus": {"bar": "missed, with an error in a change of 21% (23% among films), against a bar of 11% and 64% for predicting no change", "least_change_taken_as_resolved": "26%"}, "refractive index": {"bar": "missed, with an error in a change of 4.1% among films, against a bar of 3.5% and 19% for predicting no change", "least_change_taken_as_resolved": "7%"}, "dielectric constant κ": {"bar": "missed, with an error in a change of 37% (45% among films), against a bar of 15% and 90% for predicting no change", "least_change_taken_as_resolved": "57%"}, "Tauc gap": {"bar": "missed, with an error in a change of 23%, against a bar of 9% and 39% for predicting no change", "least_change_taken_as_resolved": "26%"}, "mean bond length": {"bar": "missed, with an error in a change of 2.7% among films, against a bar of 2% and 22% for predicting no change", "least_change_taken_as_resolved": "4%"}, "mean coordination number": {"bar": "missed, with an error in a change of 13% (15% among films), against a bar of 10% and 69% for predicting no change", "least_change_taken_as_resolved": "17%"}}}, "atoms_in_the_cell": {"Al": 6, "O": 63, "Si": 23, "Zr": 4}, "density_g_per_cm3": 2.727, "youngs_modulus_gpa": 72.713, "mean_coordination": 4.242, "mean_bond_length_angstrom": 1.722, "formation_energy_ev_per_atom": -3.033, "static_dielectric_constant": 6.223, "refractive_index": 1.581, "tauc_gap_ev": 5.875, "bulk_modulus_gpa": 45.243, "shear_modulus_gpa": 29.507, "electronic_dielectric_constant": 2.461, "hse06_gap_between_levels_at_gamma_ev": 5.778, "failures": [], "structure_from_the_learned_potential": {"cubic_cell_side_angstrom": 11.023, "positions_angstrom": {"Al": [[10.909, 5.124, 8.836], [2.974, 4.759, 8.365], [5.307, 4.74, 6.924], [1.5, 3.555, 1.737], [1.265, 10.175, 9.797], [9.515, 9.352, 10.182]], "O": [[11.009, 1.505, 5.051], [10.027, 1.792, 0.209], [10.811, 3.44, 9.288], [3.327, 3.738, 1.646], [2.189, 2.943, 5.661], [8.8, 7.951, 10.776], [8.007, 5.587, 0.854], [0.48, 10.483, 6.455], [3.569, 0.865, 6.391], [4.783, 10.759, 4.351], [3.637, 5.421, 6.752], [6.635, 9.676, 5.96], [8.401, 10.796, 10.623], [2.88, 4.408, 10.107], [0.304, 4.278, 4.928], [1.341, 5.253, 7.739], [7.542, 2.111, 9.093], [8.302, 0.176, 4.545], [7.391, 1.042, 6.789], [8.977, 9.898, 6.778], [3.845, 2.04, 3.636], [9.141, 0.123, 2.118], [10.622, 9.695, 8.799], [7.327, 6.404, 3.729], [1.33, 6.748, 4.241], [3.088, 2.895, 8.022], [4.557, 2.418, 10.649], [5.63, 8.348, 4.029], [5.018, 4.879, 8.697], [5.373, 10.906, 0.409], [1.197, 2.608, 3.103], [2.735, 10.899, 10.862], [3.424, 10.849, 2.221], [7.18, 2.355, 0.959], [6.903, 5.316, 6.898], [5.558, 3.975, 2.948], [4.714, 0.39, 8.61], [0.782, 5.197, 1.888], [9.072, 5.573, 5.62], [2.47, 10.499, 8.336], [4.222, 9.376, 6.474], [9.375, 5.593, 8.17], [1.795, 8.508, 10.092], [3.201, 4.672, 4.054], [3.959, 8.729, 0.651], [0.972, 1.031, 9.482], [5.205, 4.98, 0.218], [0.181, 6.011, 10.332], [4.918, 3.193, 6.177], [4.05, 7.018, 9.647], [10.769, 10.216, 0.172], [8.242, 8.91, 3.371], [2.529, 6.555, 0.605], [10.629, 10.086, 3.983], [1.404, 2.676, 0.272], [8.504, 4.124, 3.383], [6.61, 6.822, 10.049], [6.776, 7.782, 1.559], [0.402, 7.528, 1.699], [9.746, 1.063, 7.893], [8.672, 3.349, 7.0], [9.853, 6.413, 3.352], [2.078, 0.039, 4.363]], "Si": [[9.09, 10.284, 3.479], [0.846, 2.801, 4.648], [3.532, 2.462, 6.483], [8.366, 1.96, 7.72], [7.814, 10.738, 6.011], [0.224, 2.284, 10.255], [4.044, 3.605, 3.224], [9.627, 0.299, 0.61], [3.8, 10.64, 7.432], [8.473, 4.977, 7.002], [10.256, 10.596, 7.477], [5.278, 5.965, 9.875], [3.504, 0.449, 3.683], [0.567, 11.006, 4.921], [5.264, 9.473, 5.172], [8.7, 5.57, 4.082], [0.926, 6.404, 0.62], [3.937, 10.327, 0.806], [7.6, 7.054, 0.315], [0.359, 6.53, 2.995], [6.973, 7.892, 3.174], [3.072, 7.781, 10.714], [3.988, 3.889, 0.105]], "Zr": [[3.115, 1.36, 9.501], [1.938, 5.312, 5.543], [7.222, 4.097, 1.894], [6.589, 1.209, 10.574]]}}, "structure_relaxed_by_dft": {"cubic_cell_side_angstrom": 10.991, "positions_angstrom": {"Al": [[10.881, 5.118, 8.808], [2.971, 4.737, 8.346], [5.296, 4.71, 6.9], [1.493, 3.558, 1.743], [1.263, 10.136, 9.78], [9.495, 9.322, 10.145]], "O": [[10.945, 1.51, 5.038], [9.992, 1.793, 0.196], [10.787, 3.435, 9.244], [3.32, 3.718, 1.65], [2.161, 2.937, 5.654], [8.797, 7.923, 10.756], [8.012, 5.545, 0.836], [0.488, 10.458, 6.434], [3.532, 0.847, 6.389], [4.77, 10.735, 4.351], [3.64, 5.404, 6.741], [6.596, 9.645, 5.956], [8.386, 10.758, 10.568], [2.873, 4.387, 10.081], [0.289, 4.304, 4.933], [1.344, 5.246, 7.725], [7.526, 2.141, 9.072], [8.244, 0.175, 4.521], [7.363, 1.055, 6.773], [8.945, 9.882, 6.757], [3.822, 2.043, 3.644], [9.104, 0.117, 2.102], [10.599, 9.663, 8.77], [7.303, 6.361, 3.696], [1.332, 6.778, 4.237], [3.081, 2.89, 7.999], [4.543, 2.393, 10.623], [5.6, 8.306, 4.008], [5.016, 4.829, 8.675], [5.38, 10.848, 0.407], [1.171, 2.62, 3.105], [2.734, 10.863, 10.831], [3.423, 10.817, 2.216], [7.17, 2.328, 0.967], [6.879, 5.316, 6.881], [5.55, 3.969, 2.958], [4.705, 0.35, 8.588], [0.783, 5.203, 1.898], [9.042, 5.6, 5.606], [2.449, 10.44, 8.322], [4.176, 9.312, 6.441], [9.347, 5.606, 8.159], [1.795, 8.469, 10.071], [3.174, 4.674, 4.046], [3.956, 8.687, 0.662], [0.974, 1.025, 9.452], [5.199, 4.96, 0.228], [0.187, 5.996, 10.302], [4.899, 3.172, 6.142], [4.054, 6.986, 9.61], [10.752, 10.189, 0.168], [8.199, 8.871, 3.347], [2.543, 6.515, 0.608], [10.577, 10.05, 3.976], [1.396, 2.675, 0.279], [8.522, 4.101, 3.375], [6.616, 6.783, 9.996], [6.741, 7.729, 1.531], [0.427, 7.542, 1.681], [9.722, 1.07, 7.88], [8.664, 3.361, 6.969], [9.824, 6.423, 3.323], [2.059, 0.044, 4.342]], "Si": [[9.041, 10.248, 3.463], [0.814, 2.816, 4.651], [3.507, 2.45, 6.456], [8.347, 1.975, 7.696], [7.771, 10.713, 5.995], [0.226, 2.284, 10.218], [4.031, 3.606, 3.229], [9.6, 0.301, 0.601], [3.776, 10.578, 7.414], [8.453, 4.989, 6.985], [10.23, 10.57, 7.455], [5.281, 5.927, 9.839], [3.489, 0.452, 3.675], [0.55, 10.984, 4.9], [5.234, 9.428, 5.152], [8.694, 5.559, 4.065], [0.934, 6.394, 0.619], [3.935, 10.289, 0.805], [7.597, 7.013, 0.301], [0.365, 6.553, 2.987], [6.937, 7.849, 3.145], [3.079, 7.742, 10.683], [3.979, 3.865, 0.113]], "Zr": [[3.099, 1.351, 9.46], [1.929, 5.34, 5.542], [7.219, 4.071, 1.903], [6.566, 1.205, 10.53]]}}, "run_times": ["melt and quench on the learned potential PET-MAD-S 1.6 (with VASP's single points, to correct its pressure), 6 runs (96 to 102 atoms): 2,820 to 7,006 s each on 4 vCPUs (AMD EPYC, Intel Xeon).", "r²SCAN+rVV10 relaxation in VASP, 6 runs (96 to 102 atoms): 226 to 491 s each on 16 vCPUs (AMD EPYC, Intel Xeon).", "r²SCAN response to a field in VASP, 4 runs (96 to 102 atoms): 894 to 1,378 s each on 16 vCPUs (Intel Xeon).", "r²SCAN response to a field in VASP (again, by damped steps, as the Born charges had missed their sum rule), 2 runs (99 to 102 atoms): 1,984 to 2,295 s each on 16 vCPUs (AMD EPYC).", "r²SCAN+rVV10 force constants in VASP, 4 runs (96 to 102 atoms): 463 to 914 s each on 16 vCPUs (AMD EPYC, Intel Xeon).", "r²SCAN+rVV10 elastic constants in VASP, 6 runs (96 to 102 atoms): 590 to 1,247 s each on 16 vCPUs (AMD EPYC, Intel Xeon).", "HSE06 levels in VASP, 4 runs (96 to 102 atoms): 121 to 173 s each on 16 vCPUs (AMD EPYC, Intel Xeon).", "r²SCAN optical spectrum in VASP, 4 runs (96 to 102 atoms): 507 to 1,049 s each on 16 vCPUs (AMD EPYC)."]}